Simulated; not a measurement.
{"formula": "La2HfO5", "space_group": "C2/c", "property": "band gap under pressure", "method": {"name": "r²SCAN, from cells of slightly less and more volume with the shape and atoms relaxed, at 0 K", "program": "dft", "known_error": "In our tests of r²SCAN on nine mostly stiff crystals without moments, the gap's dE/d ln V was on average 1.0 eV from the measured one and its dE/dP 7 meV per GPa, though a soft crystal's error per GPa can be many times that."}, "notes": ["The slopes leave out spin–orbit coupling, which can change them.", "The remaining notes are on the crystal's structure and ground state.", "The gap in r²SCAN is typically 20 to 30% too narrow, by our tests."], "caution": "The crystal's structure or ground state is in some doubt; see the notes after the results.", "values": {"gap_slope_with_pressure_meV_per_GPa": 9.3, "gap_slope_with_log_volume_eV": -1.35, "least_direct_gap_slope_with_log_volume_eV": -1.06, "hydrostatic_bulk_modulus_GPa": 145}, "structure": {"cell": {"a": 11.718, "b": 5.624, "c": 7.889, "beta": 110.5}, "sites": [["La", "8f", 0.1712, 0.4739, 0.3325], ["Hf", "4a", 0, 0, 0], ["O", "4e", 0, 0.1319, 0.25], ["O", "8f", 0.1367, 0.2475, 1.0347], ["O", "8f", 0.1473, 0.2409, 0.6031]], "relaxed_in": "r²SCAN", "starting_structure": "a calculated one from the Materials Project"}, "ground_state": {"method": "r²SCAN", "program": "dft", "energy_above_hull_meV_per_atom": 49, "band_gap_eV": 3.8, "band_gap_with_spin_orbit_eV": 3.8, "magnetic_order": "none"}, "notes_on_the_results": {"notes": ["With 2% less and more volume (steps of 0.02 in ln V), and the shape and atoms relaxed, the pressure changes by +3.03 and −2.78 GPa, which is a bulk modulus of 145 GPa. Each 1% of volume changes a by 0.40%, b by 0.31% and c by 0.26%, and the angles too.", "The r²SCAN gap changes by +27 meV when squeezed and by −27 meV when stretched, so dE/d ln V is −1.35 eV and dE/dP is 9.3 meV per GPa.", "The least direct gap changes by +21 meV when squeezed and by −21 meV when stretched, so its dE/d ln V is −1.06 eV and its dE/dP is 7.3 meV per GPa.", "The remaining notes are on the crystal's structure and ground state.", "The crystal's relaxation moved far from the starting structure.", "Another structure of this formula, one from the Materials Project in space group Pnma, lies 22 meV per atom below the crystal."]}, "run_times": {"this_property": ["r²SCAN relaxation in a fixed cell, 7 runs (16 atoms, 200 k-points): from 16 s (2 steps) to 32 s (5 steps) on 16 vCPUs (AMD EPYC), summing to 2.7 min.", "r²SCAN single point with band energies (16 atoms, 45 k-points, bands at 37 k-points): 18 s on 4 vCPUs (AMD EPYC).", "r²SCAN single point with band energies, 2 runs (16 atoms, bands at 49 k-points): 9 s (45 k-points) and 9 s (36 k-points) on 16 vCPUs (AMD EPYC).", "Together these used 49 vCPU-minutes."]}}